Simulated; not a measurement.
{"formula": "CaSn4", "space_group": "Cmcm", "property": "electric field gradients and quadrupole couplings", "method": {"name": "r²SCAN", "program": "dft", "known_error": "In our tests on 74 crystals, 83 quadrupole couplings of various elements lay typically 10% from the measured ones, and within 25% four times in five, though small ones can be far off."}, "notes": ["The gradients are for atoms at rest. Vzz is the tensor's principal value of largest size. A coupling is the size of eQVzz/h, for the isotope's tabulated quadrupole moment Q (Stone, IAEA, INDC(NDS)-0833, 2021). A site's number counts its element's sites in the structure's order.", "Spin–orbit coupling is left out, which can move the gradients at and beside Sn. In our tests it moved some heavy elements' by next to nothing, and Bi's in Bi₂Se₃ by over half.", "The remaining notes are on the crystal's structure and ground state.", "r²SCAN puts grey tin, the reference for Sn, about 0.1 eV per atom too far below white tin, the metal (against the real difference in Mehl et al., arXiv:2010.07168). So a metal's formation energy can be about 0.1 eV too high for each Sn atom, as our fit to measured intermetallics also finds, with a wide scatter. That changes its energy above the hull only where elemental Sn is a competing phase."], "caution": "Some of these results are doubtful; see the notes after them.", "structure": {"cell": {"a": 4.586, "b": 17.36, "c": 6.911}, "sites": [["Ca", "4c", 0, 0.3873, 0.25], ["Sn", "4a", 0, 0, 0], ["Sn", "4c", 0, 0.5874, 0.25], ["Sn", "8f", 0, 0.1952, 0.0391]], "relaxed_in": "r²SCAN", "starting_structure": "a calculated one from the Alexandria database"}, "values": {"sites": {"Ca": {"Vzz_1e21_V_per_m2": 0.42, "asymmetry": 0.9, "Vzz_axis": "along b (towards a neighbouring Sn)", "isotope": "43Ca", "quadrupole_coupling_size_MHz": 0.418, "highest_NQR_line_MHz": 0.082}, "Sn1": {"Vzz_1e21_V_per_m2": 10.7, "asymmetry": 0.33}, "Sn2": {"Vzz_1e21_V_per_m2": -7.39, "asymmetry": 0.94}, "Sn3": {"Vzz_1e21_V_per_m2": 9.19, "asymmetry": 0.96}}}, "ground_state": {"method": "r²SCAN", "program": "dft", "energy_above_hull_meV_per_atom": 78, "magnetic_order": "none"}, "notes_on_the_results": {"notes": ["At Sn1, Sn2 and Sn3, a coarser mesh of k-points may change the gradient by up to a quarter, or by 0.04 × 10²¹ V/m² where it is small.", "Where the asymmetry is near 1, Vzz's sign and axis say little."]}, "run_times": {"this_property": ["r²SCAN single point with electric field gradients, 2 runs (10 atoms): 13 s (756 k-points) and 27 s (1,512 k-points) on 16 vCPUs (AMD EPYC)."]}}